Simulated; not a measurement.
{"material": "I-4 Ti₃Ge(110) on P6₃/mmc Be(10-10)", "family": "joints between two conductors", "design": {"substrate": "Be", "film": "Ti3Ge", "fit": 1}, "method": "One abrupt interface between two stoichiometric slabs in vacuum, at 0 K, with the film strained to the substrate. Each crystal was relaxed beforehand in r²SCAN+rVV10 in VASP. The learned potential PET-MAD ranked its faces and endings, and with D3 chose the arrangement, and but for a ferromagnet set the film's thinning and inner displacements and each slab's far face, which DFT holds as they are. r²SCAN+rVV10 in our DFT code (PAW, 480 eV, dipole correction) relaxed up to 6 Å on each side of the interface, and the same atoms of each slab alone, for up to three pairs of endings. The values are those of the pair with the highest work of separation less what its two cuts cost in the potential.", "check_against_measurements": {"summary": "The works were compared with published values for 30 pairs. The 6 pairs of solid elements, whose values rest on estimated surface energies, were 0.27 J/m² off (root mean square), but the 24 of a metal on a carbide, nitride or boride, mostly measured as liquid drops and then raised by 28% (the median by which the solid metals' calculated surface energies exceed their liquids' measured surface tensions), were 1.3 J/m² too high on average, and their differences hardly beat predicting none (1.15 against 1.26 J/m²). The work functions of 41 faces, nearly all of elements, were 0.31 eV off, and 0.11 eV too low on average. Works between other compounds, and the distance, are unchecked. About a fifth of the library was added after this comparison: most of its magnets, ordered alloys and semimetals, every crystal of over 24 atoms, and those with Pr, Nd or a noble gas.", "properties": {"work of separation": {"bar": "missed, with an error in a change of 1.18 J/m², against a bar of 0.45 and 1.44 for predicting no change", "least_change_taken_as_resolved": "1.45 J/m²"}, "contact potential": {"bar": "missed, with an error in a change of 0.41 eV, against a bar of 0.30 and 0.82 for predicting no change", "least_change_taken_as_resolved": "0.45 eV"}}}, "warnings": ["Nothing tests whether the two crystals would react, or whether this interface could be grown. Other faces, endings or oxygen contents can give very different values."], "substrate": {"formula": "Be", "space_group": "P6_3/mmc", "lattice_lengths_A": [2.261, 2.261, 3.574], "face": "(10-10)", "cells_in_the_ending": 1, "outer_planes_before_relaxing": "Be, Be at 0.7 Å, Be at 2.0 Å, Be at 2.6 Å", "bare_work_function_eV": 4.58}, "film": {"formula": "Ti3Ge", "space_group": "I-4", "lattice_lengths_A": [10.184, 10.184, 5.129], "face": "(110)", "cells_in_the_ending": 1, "outer_planes_before_relaxing": "Ti₂, TiGe at 0.5 Å, Ge at 1.1 Å, Ti at 1.5 Å", "bare_work_function_eV": 3.75}, "fit": "3 cells of Ti₃Ge(110) on 14 of Be(10-10), with [1-1-1] along [1-21-1], in 113.2 Å² and 264 atoms; the film is strained by +2.0% and +0.1% in the plane and −0.5% along its normal", "values": {"work_of_separation_J_per_m2": 3.64, "shortest_distance_across_A": 2.34, "contact_potential_eV": -0.83}, "standard_errors": {}, "definitions": {"work_of_separation_J_per_m2": "The energy to part the interface into two relaxed slabs, with the film still strained.", "shortest_distance_across_A": "The shortest distance between an atom of the substrate and one of the film.", "contact_potential_eV": "The film's work function less the substrate's, on the bare faces that join."}, "search": ["the learned potential PET-MAD, with D3's dispersion, relaxed 32 placings, and has a work of separation of 3.98 J/m² for this one", "Be ends, before relaxing and in one cell of its face, in Be, Be at 0.7 Å, Be at 2.0 Å, Be at 2.6 Å", "Ti₃Ge ends, before relaxing and in one cell of its face, in Ti₂, TiGe at 0.5 Å, Ge at 1.1 Å, Ti at 1.5 Å"], "other_endings": [], "bonding": "shortest distance across 2.34 Å (Ge–Be, the film's atom first); contacts within 1.17 times their covalent radii and 0.7 Å of both atoms' shortest: Ge–Be 6.2 per nm² at 2.34–2.52 Å, Ti–Be 40.7 per nm² at 2.37–2.95 Å", "structure": {"cell_A": [[-6.784, -3.574, 0.0], [4.523, -14.297, 0.0], [0.0, 0.0, 38.4]], "symbols": "Be Be Be Be Be Be Be Be Be Be Be Be Be Be Be Be Be Be Be Be Be Be Be Be Be Be Be Be Be Be Be Be Be Be Be Be Be Be Be Be Be Be Be Be Be Be Be Be Be Be Be Be Be Be Be Be Be Be Be Be Be Be Be Be Be Be Be Be Be Be Be Be Be Be Be Be Be Be Be Be Be Be Be Be Be Be Be Be Be Be Be Be Be Be Be Be Be Be Be Be Be Be Be Be Be Be Be Be Be Be Be Be Be Be Be Be Be Be Be Be Be Be Be Be Be Be Be Be Be Be Be Be Be Be Be Be Be Be Be Be Be Be Be Be Be Be Be Be Be Be Be Be Be Be Be Be Be Be Be Be Be Be Be Be Be Be Be Be Ti Ti Ge Ti Ge Ti Ti Ti Ti Ti Ti Ge Ti Ge Ti Ti Ti Ti Ge Ti Ge Ti Ti Ti Ti Ti Ti Ge Ti Ge Ti Ti Ti Ti Ge Ti Ge Ti Ti Ti Ti Ti Ti Ge Ti Ge Ti Ti Ti Ti Ge Ti Ge Ti Ti Ti Ti Ti Ti Ge Ti Ge Ti Ti Ti Ti Ge Ti Ge Ti Ti Ti Ti Ti Ti Ge Ti Ge Ti Ti Ti Ti Ge Ti Ge Ti Ti Ti Ti Ti Ti Ge Ti Ge Ti Ti", "substrate_atoms": 168, "positions_from_the_learned_potential_A": [[-3.4, -4.46, 7.03], [-4.53, -6.25, 7.57], [-2.26, -4.47, 8.93], [-3.39, -6.25, 9.53], [-3.39, -4.47, 10.86], [-4.52, -6.25, 11.47], [-2.26, -4.47, 12.78], [-3.39, -6.26, 13.4], [-3.37, -4.47, 14.7], [-4.47, -6.26, 15.3], [-2.26, -4.48, 16.61], [-3.44, -6.28, 17.47], [1.12, -15.19, 7.03], [-4.53, -2.68, 7.57], [2.26, -15.19, 8.93], [-3.39, -2.68, 9.53], [1.13, -15.19, 10.86], [-4.52, -2.68, 11.47], [2.26, -15.19, 12.78], [-3.4, -2.68, 13.42], [1.12, -15.18, 14.73], [-4.48, -2.69, 15.34], [2.24, -15.18, 16.63], [-3.46, -2.71, 17.49], [-1.14, -11.61, 7.03], [-2.27, -13.4, 7.57], [-0.0, -11.62, 8.93], [-1.13, -13.4, 9.53], [-1.13, -11.62, 10.86], [-2.26, -13.4, 11.47], [-0.0, -11.62, 12.78], [-1.13, -13.41, 13.44], [-1.14, -11.61, 14.73], [-2.26, -13.41, 15.42], [-0.02, -11.62, 16.83], [-1.12, -13.4, 17.52], [-1.14, -8.04, 7.03], [-2.27, -9.83, 7.57], [-0.0, -8.04, 8.93], [-1.13, -9.83, 9.53], [-1.13, -8.04, 10.86], [-2.26, -9.83, 11.47], [-0.0, -8.04, 12.78], [-1.12, -9.83, 13.41], [-1.12, -8.05, 14.74], [-2.29, -9.83, 15.31], [0.03, -8.04, 16.8], [-1.15, -9.82, 17.23], [-1.14, -4.46, 7.03], [-2.27, -6.25, 7.57], [-0.0, -4.47, 8.93], [-1.13, -6.25, 9.53], [-1.13, -4.47, 10.86], [-2.26, -6.25, 11.47], [-0.0, -4.47, 12.78], [-1.11, -6.26, 13.41], [-1.14, -4.48, 14.72], [-2.26, -6.26, 15.32], [-0.06, -4.44, 16.72], [-1.14, -6.28, 17.34], [-1.14, -0.89, 7.03], [-2.27, -2.68, 7.57], [-0.0, -0.89, 8.93], [-1.13, -2.68, 9.53], [-1.13, -0.89, 10.86], [-2.26, -2.68, 11.47], [-0.0, -0.89, 12.78], [-1.13, -2.68, 13.41], [-1.16, -0.9, 14.71], [-2.26, -2.68, 15.38], [-0.01, -0.91, 16.63], [-1.05, -2.6, 17.6], [1.12, -11.61, 7.03], [-0.0, -13.4, 7.57], [2.26, -11.62, 8.93], [1.13, -13.4, 9.53], [1.13, -11.62, 10.86], [0.0, -13.4, 11.47], [2.26, -11.62, 12.78], [1.11, -13.4, 13.41], [1.14, -11.62, 14.72], [-0.0, -13.38, 15.42], [2.26, -11.61, 16.57], [1.16, -13.33, 17.29], [1.12, -8.04, 7.03], [-0.0, -9.83, 7.57], [2.26, -8.04, 8.93], [1.13, -9.83, 9.53], [1.13, -8.04, 10.86], [0.0, -9.83, 11.47], [2.26, -8.04, 12.78], [1.12, -9.83, 13.41], [1.14, -8.04, 14.73], [0.02, -9.84, 15.41], [2.27, -8.02, 16.63], [1.16, -9.89, 17.33], [1.12, -4.46, 7.03], [-0.0, -6.25, 7.57], [-4.52, -8.04, 8.93], [1.13, -6.25, 9.53], [1.13, -4.47, 10.86], [0.0, -6.25, 11.47], [-4.52, -8.04, 12.78], [1.13, -6.25, 13.43], [1.12, -4.46, 14.73], [0.0, -6.26, 15.43], [-4.57, -8.02, 16.68], [1.16, -6.21, 17.43], [-5.66, -4.46, 7.03], [-0.0, -2.68, 7.57], [-4.52, -4.47, 8.93], [-5.65, -6.25, 9.53], [-5.65, -4.47, 10.86], [0.0, -2.68, 11.47], [-4.52, -4.47, 12.78], [-5.66, -6.26, 13.38], [-5.66, -4.48, 14.72], [-0.06, -2.68, 15.33], [-4.49, -4.48, 16.6], [-5.65, -6.21, 17.06], [-1.14, -15.19, 7.03], [-2.27, -16.97, 7.57], [-0.0, -15.19, 8.93], [-1.13, -16.98, 9.53], [-1.13, -15.19, 10.86], [-2.26, -16.98, 11.47], [-0.0, -15.19, 12.78], [-1.13, -16.97, 13.4], [-1.13, -15.2, 14.76], [-2.31, -16.99, 15.34], [0.01, -15.19, 16.77], [-1.14, -17.07, 17.14], [3.39, -11.61, 7.03], [2.26, -13.4, 7.57], [-2.26, -15.19, 8.93], [3.39, -13.4, 9.53], [3.39, -11.62, 10.86], [2.26, -13.4, 11.47], [-2.26, -15.19, 12.78], [3.4, -13.4, 13.41], [3.4, -11.61, 14.71], [2.26, -13.4, 15.3], [-2.26, -15.21, 16.73], [3.43, -13.44, 17.44], [-3.4, -11.61, 7.03], [2.26, -9.83, 7.57], [-2.26, -11.62, 8.93], [-3.39, -13.4, 9.53], [-3.39, -11.62, 10.86], [2.26, -9.83, 11.47], [-2.26, -11.62, 12.78], [-3.38, -13.4, 13.41], [-3.39, -11.62, 14.72], [2.28, -9.82, 15.32], [-2.25, -11.61, 16.62], [-3.42, -13.39, 17.4], [-3.4, -8.04, 7.03], [-4.53, -9.83, 7.57], [-2.26, -8.04, 8.93], [-3.39, -9.83, 9.53], [-3.39, -8.04, 10.86], [-4.52, -9.83, 11.47], [-2.26, -8.04, 12.78], [-3.4, -9.82, 13.42], [-3.39, -8.05, 14.72], [-4.51, -9.8, 15.39], [-2.24, -8.04, 16.61], [-3.39, -9.76, 17.48], [-4.25, -9.54, 31.37], [-3.46, -6.7, 31.36], [-5.61, -5.24, 31.28], [-0.19, -6.85, 30.93], [1.93, -8.36, 30.7], [0.85, -4.2, 30.12], [-4.05, -5.39, 29.02], [-3.37, -8.11, 28.96], [1.58, -6.6, 28.63], [-1.17, -6.1, 28.52], [1.03, -3.93, 27.39], [-5.45, -4.78, 26.95], [-3.26, -6.29, 26.42], [2.43, -8.03, 26.42], [0.15, -6.65, 26.03], [-4.01, -9.09, 25.91], [0.57, -4.07, 24.48], [-5.27, -4.9, 24.35], [-3.75, -7.14, 23.96], [1.62, -8.59, 23.95], [0.01, -6.5, 23.44], [-4.13, -9.53, 23.02], [-2.1, -7.17, 21.75], [-5.32, -6.4, 21.83], [-0.41, -4.74, 21.59], [0.59, -8.03, 21.4], [-4.04, -9.4, 20.19], [-3.67, -6.6, 19.81], [-5.37, -4.67, 18.97], [0.05, -6.34, 19.54], [1.93, -8.26, 19.01], [0.79, -3.91, 19.05], [-0.48, -13.11, 31.37], [0.31, -10.27, 31.36], [-1.84, -8.81, 31.28], [-3.2, -14.0, 30.93], [-1.08, -15.51, 30.7], [-2.16, -11.35, 30.12], [-0.28, -8.96, 29.02], [0.4, -11.69, 28.96], [-1.44, -13.74, 28.63], [2.6, -9.67, 28.52], [-1.98, -11.07, 27.39], [-1.68, -8.35, 26.95], [0.51, -9.87, 26.42], [-0.59, -15.18, 26.42], [-2.87, -13.8, 26.03], [-0.24, -12.67, 25.91], [-2.45, -11.22, 24.48], [-1.5, -8.47, 24.35], [0.02, -10.71, 23.96], [-1.4, -15.74, 23.95], [-3.03, -13.64, 23.44], [-0.39, -13.09, 23.0], [1.62, -10.72, 21.71], [-1.51, -9.95, 21.74], [-3.43, -11.87, 21.59], [-2.45, -15.23, 21.48], [-0.15, -12.98, 20.11], [0.17, -10.15, 19.59], [-1.67, -8.22, 19.05], [-2.79, -13.54, 19.64], [-1.16, -15.59, 19.04], [-2.15, -11.17, 19.06], [-1.24, -2.39, 31.37], [4.07, -13.85, 31.36], [1.93, -12.39, 31.28], [-3.96, -3.28, 30.93], [-1.84, -4.79, 30.7], [1.61, -14.92, 30.12], [3.49, -12.53, 29.02], [-0.35, -0.97, 28.96], [-2.19, -3.02, 28.63], [-0.42, -16.82, 28.52], [1.78, -14.65, 27.39], [2.09, -11.92, 26.95], [-2.5, -17.01, 26.42], [-1.34, -4.46, 26.42], [-3.62, -3.07, 26.03], [-1.0, -1.94, 25.91], [1.32, -14.79, 24.48], [2.27, -12.05, 24.35], [3.79, -14.29, 23.96], [-2.15, -5.01, 23.95], [-3.78, -2.91, 23.46], [-1.13, -2.4, 23.08], [-5.86, -3.55, 21.72], [2.22, -13.53, 21.82], [0.33, -15.41, 21.63], [-3.19, -4.53, 21.54], [-1.02, -2.23, 20.36], [3.86, -13.8, 19.78], [2.26, -11.75, 19.01], [-3.73, -2.84, 19.81], [-1.98, -4.65, 19.02], [1.63, -14.84, 19.03]], "relaxed_positions_A": [[-3.4, -4.46, 7.03], [-4.53, -6.25, 7.57], [-2.26, -4.47, 8.93], [-3.39, -6.25, 9.53], [-3.39, -4.47, 10.86], [-4.52, -6.25, 11.47], [-2.26, -4.47, 12.78], [-3.4, -6.26, 13.42], [-3.38, -4.47, 14.73], [-4.47, -6.26, 15.35], [-2.26, -4.48, 16.66], [-3.43, -6.29, 17.53], [1.12, -15.19, 7.03], [-4.53, -2.68, 7.57], [2.26, -15.19, 8.93], [-3.39, -2.68, 9.53], [1.13, -15.19, 10.86], [-4.52, -2.68, 11.47], [2.26, -15.19, 12.78], [-3.41, -2.68, 13.44], [1.11, -15.19, 14.77], [-4.48, -2.69, 15.39], [2.23, -15.19, 16.66], [-3.48, -2.71, 17.54], [-1.14, -11.61, 7.03], [-2.27, -13.4, 7.57], [-0.0, -11.62, 8.93], [-1.13, -13.4, 9.53], [-1.13, -11.62, 10.86], [-2.26, -13.4, 11.47], [0.0, -11.62, 12.78], [-1.12, -13.41, 13.45], [-1.13, -11.62, 14.75], [-2.28, -13.41, 15.44], [-0.02, -11.62, 16.87], [-1.14, -13.38, 17.53], [-1.14, -8.04, 7.03], [-2.27, -9.83, 7.57], [-0.0, -8.04, 8.93], [-1.13, -9.83, 9.53], [-1.13, -8.04, 10.86], [-2.26, -9.83, 11.47], [0.0, -8.04, 12.78], [-1.12, -9.83, 13.42], [-1.11, -8.04, 14.77], [-2.28, -9.82, 15.34], [0.05, -8.04, 16.82], [-1.14, -9.81, 17.26], [-1.14, -4.46, 7.03], [-2.27, -6.25, 7.57], [-0.0, -4.47, 8.93], [-1.13, -6.25, 9.53], [-1.13, -4.47, 10.86], [-2.26, -6.25, 11.47], [0.0, -4.47, 12.78], [-1.11, -6.26, 13.43], [-1.13, -4.47, 14.75], [-2.27, -6.26, 15.35], [-0.04, -4.45, 16.74], [-1.1, -6.28, 17.39], [-1.14, -0.89, 7.03], [-2.27, -2.68, 7.57], [-0.0, -0.89, 8.93], [-1.13, -2.68, 9.53], [-1.13, -0.89, 10.86], [-2.26, -2.68, 11.47], [0.0, -0.89, 12.78], [-1.12, -2.68, 13.43], [-1.16, -0.9, 14.74], [-2.26, -2.68, 15.39], [-0.03, -0.91, 16.69], [-1.07, -2.63, 17.64], [1.12, -11.61, 7.03], [-0.0, -13.4, 7.57], [2.26, -11.62, 8.93], [1.13, -13.4, 9.53], [1.13, -11.62, 10.86], [0.0, -13.4, 11.47], [2.26, -11.62, 12.78], [1.11, -13.4, 13.43], [1.13, -11.62, 14.74], [-0.01, -13.38, 15.46], [2.25, -11.62, 16.61], [1.1, -13.34, 17.38], [1.12, -8.04, 7.03], [-0.0, -9.83, 7.57], [2.26, -8.04, 8.93], [1.13, -9.83, 9.53], [1.13, -8.04, 10.86], [0.0, -9.83, 11.47], [2.26, -8.04, 12.78], [1.12, -9.83, 13.43], [1.13, -8.03, 14.76], [0.02, -9.85, 15.44], [2.28, -8.02, 16.68], [1.14, -9.88, 17.36], [1.12, -4.46, 7.03], [-0.0, -6.25, 7.57], [-4.52, -8.04, 8.93], [1.13, -6.25, 9.53], [1.13, -4.47, 10.86], [0.0, -6.25, 11.47], [-4.52, -8.04, 12.78], [1.13, -6.25, 13.44], [1.12, -4.45, 14.76], [0.0, -6.26, 15.46], [-4.54, -8.03, 16.74], [1.18, -6.21, 17.46], [-5.66, -4.46, 7.03], [-0.0, -2.68, 7.57], [-4.52, -4.47, 8.93], [-5.65, -6.25, 9.53], [-5.65, -4.47, 10.86], [0.0, -2.68, 11.47], [-4.52, -4.47, 12.78], [-5.65, -6.26, 13.4], [-5.66, -4.47, 14.76], [-0.06, -2.67, 15.37], [-4.5, -4.48, 16.66], [-5.65, -6.22, 17.12], [-1.14, -15.19, 7.03], [-2.27, -16.97, 7.57], [-0.0, -15.19, 8.93], [-1.13, -16.98, 9.53], [-1.13, -15.19, 10.86], [-2.26, -16.98, 11.47], [0.0, -15.19, 12.78], [-1.13, -16.97, 13.41], [-1.13, -15.2, 14.79], [-2.32, -16.99, 15.39], [-0.0, -15.19, 16.8], [-1.15, -17.07, 17.2], [3.39, -11.61, 7.03], [2.26, -13.4, 7.57], [-2.26, -15.19, 8.93], [3.39, -13.4, 9.53], [3.39, -11.62, 10.86], [2.26, -13.4, 11.47], [-2.26, -15.19, 12.78], [3.4, -13.4, 13.43], [3.4, -11.62, 14.75], [2.25, -13.4, 15.34], [-2.28, -15.21, 16.79], [3.41, -13.44, 17.46], [-3.4, -11.61, 7.03], [2.26, -9.83, 7.57], [-2.26, -11.62, 8.93], [-3.39, -13.4, 9.53], [-3.39, -11.62, 10.86], [2.26, -9.83, 11.47], [-2.26, -11.62, 12.78], [-3.38, -13.41, 13.44], [-3.39, -11.61, 14.75], [2.28, -9.83, 15.34], [-2.25, -11.61, 16.65], [-3.43, -13.4, 17.44], [-3.4, -8.04, 7.03], [-4.53, -9.83, 7.57], [-2.26, -8.04, 8.93], [-3.39, -9.83, 9.53], [-3.39, -8.04, 10.86], [-4.52, -9.83, 11.47], [-2.26, -8.04, 12.78], [-3.4, -9.82, 13.44], [-3.39, -8.04, 14.75], [-4.49, -9.8, 15.43], [-2.24, -8.03, 16.65], [-3.39, -9.76, 17.52], [-4.24, -9.52, 31.43], [-3.46, -6.68, 31.42], [-5.6, -5.22, 31.34], [-0.18, -6.83, 30.99], [1.94, -8.34, 30.76], [0.86, -4.17, 30.18], [-4.04, -5.36, 29.08], [-3.36, -8.09, 29.02], [1.58, -6.57, 28.69], [-1.17, -6.07, 28.58], [1.04, -3.9, 27.45], [-5.44, -4.75, 27.01], [-3.25, -6.27, 26.48], [2.44, -8.01, 26.48], [0.16, -6.63, 26.09], [-4.0, -9.07, 25.97], [0.57, -4.05, 24.54], [-5.26, -4.88, 24.41], [-3.74, -7.11, 24.02], [1.63, -8.57, 24.0], [0.02, -6.48, 23.5], [-4.12, -9.51, 23.08], [-2.09, -7.16, 21.82], [-5.35, -6.37, 21.87], [-0.42, -4.71, 21.65], [0.56, -8.05, 21.45], [-4.05, -9.42, 20.24], [-3.68, -6.64, 19.88], [-5.3, -4.71, 19.06], [0.02, -6.36, 19.6], [1.93, -8.29, 19.08], [0.77, -3.93, 19.12], [-0.48, -13.09, 31.43], [0.31, -10.25, 31.42], [-1.83, -8.79, 31.34], [-3.2, -13.98, 30.99], [-1.08, -15.49, 30.76], [-2.16, -11.32, 30.18], [-0.27, -8.94, 29.08], [0.41, -11.67, 29.02], [-1.43, -13.72, 28.69], [2.6, -9.65, 28.58], [-1.98, -11.05, 27.45], [-1.67, -8.33, 27.01], [0.52, -9.84, 26.48], [-0.58, -15.16, 26.48], [-2.86, -13.77, 26.09], [-0.24, -12.64, 25.97], [-2.44, -11.2, 24.54], [-1.49, -8.45, 24.41], [0.03, -10.69, 24.02], [-1.39, -15.71, 24.0], [-3.01, -13.61, 23.5], [-0.37, -13.06, 23.06], [1.65, -10.7, 21.77], [-1.53, -9.93, 21.81], [-3.44, -11.85, 21.65], [-2.44, -15.22, 21.52], [-0.1, -12.98, 20.16], [0.15, -10.18, 19.66], [-1.68, -8.26, 19.11], [-2.79, -13.53, 19.69], [-1.1, -15.55, 19.11], [-2.16, -11.17, 19.09], [-1.23, -2.37, 31.43], [4.08, -13.82, 31.42], [1.93, -12.37, 31.34], [-3.95, -3.25, 30.99], [-1.83, -4.76, 30.76], [1.61, -14.9, 30.18], [3.5, -12.51, 29.08], [-0.34, -0.94, 29.02], [-2.19, -3.0, 28.69], [-0.41, -16.8, 28.58], [1.79, -14.63, 27.45], [2.1, -11.9, 27.01], [-2.5, -16.99, 26.48], [-1.33, -4.44, 26.48], [-3.61, -3.05, 26.09], [-0.99, -1.92, 25.97], [1.33, -14.77, 24.54], [2.27, -12.03, 24.41], [3.8, -14.26, 24.02], [-2.14, -4.99, 24.0], [-3.77, -2.9, 23.53], [-1.13, -2.37, 23.12], [-5.84, -3.54, 21.78], [2.22, -13.5, 21.85], [0.35, -15.38, 21.71], [-3.19, -4.53, 21.58], [-0.98, -2.23, 20.43], [3.91, -13.79, 19.82], [2.28, -11.77, 19.06], [-3.72, -2.82, 19.88], [-2.01, -4.68, 19.09], [1.7, -14.85, 19.11]], "largest_force_eV_per_A": 0.027}, "run_times": ["structure search with the learned potential PET-MAD and D3 (264 atoms): 461 s on 16 vCPUs (AMD EPYC).", "r²SCAN+rVV10 relaxation of a slab in our DFT code, 3 runs (96 to 264 atoms): 100 to 392 s each on 16 vCPUs (AMD EPYC, Intel Xeon).", "r²SCAN+rVV10 single point of a slab in our DFT code, 3 runs (96 to 264 atoms): 96 to 278 s each on 16 vCPUs (AMD EPYC, Intel Xeon)."]}